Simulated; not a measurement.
{"defect": "a vacancy of O", "passivant": "F", "place": "0.7 Å into the monoclinic HfO₂ from interface 1, monoclinic HfO₂(001) under amorphous SiO₂", "stack": "monoclinic HfO₂(001) on amorphous SiO₂", "series": ["the passivants of one O vacancy (at O191, a vacancy of O) in a stack of monoclinic HfO₂(001) on amorphous SiO₂, by the passivant", "F at the O vacancy of monoclinic HfO₂ in a stack of monoclinic HfO₂(001) on amorphous SiO₂, by its depth at interface 1, monoclinic HfO₂(001) under amorphous SiO₂"], "model": "The clean cell has 267 atoms and is 11.5 × 11.6 Å in the plane. It repeats 13 Å of monoclinic HfO₂ and 14 Å of amorphous SiO₂, with no vacuum. The periodic stack has 13 Å of monoclinic HfO₂(001), at its own lattice, and 14 Å of amorphous SiO₂, with two abrupt interfaces and no hydrogen. The glass was melted and quenched between the crystal's faces, with springs to keep the crystal whole, on the learned potential NEP89, and then annealed on the learned potential PET-MAD, while a restraint kept the layers from polarising along the normal. This one was chosen from 8 that r²SCAN relaxed, by their energies, gaps, built-in fields and odd coordinations. r²SCAN aged it by keeping whichever of 377 local disturbances lowered it, and relaxed its atoms and its period. It is one model of many possible local structures.", "method": "Plane-wave PAW DFT in our DFT code, with waves that fade out about a cutoff of 510 eV and end at 561, the one k-point (¼, ¼, ¼) and 0.01 eV of Gaussian smearing. The meta-GGA r²SCAN and the screened hybrid HSE06 each relaxed all the atoms, at a fixed lattice. The learned potential PET-MAD, which knows no charge, relaxed 34 starts of the bare defect and 44 with the passivant, and proposed their forms. Rough neutral single points, and then the relaxed states' orbitals, suggested which charges could be stable with the Fermi level between about -0.5 and 6.9 eV on HSE06's scale below. No charge past ±4 was tried, nor past ±2 in a cell that differs from the clean one only by an O atom or an added H. r²SCAN relaxed the likeliest forms, and any that were built by rule, with the charge +2, +1 or 0 when bare and +1, 0 or −1 with the passivant. In each charge that the bare defect or the passivated one held, it also relaxed any new form among the lowest two that another learned potential found from those forms and 32 or more distortions. For the bare and the passivated defect that search had two rounds, whose starts and forms are counted together, repeats included. The second had more and other distortions, and handed up to twice as many forms to r²SCAN. HSE06 relaxed the lowest of them, and further starts. Each charge's lowest state was then solved again with a free spin and a search for lower electronic states. A charge counts only if it stays at the defect, and its periodic images are removed by this study's own solution of Komsa and Pasquarello's model for layered dielectrics. The single points are only of the charges that HSE06 holds. So small a cell can't show a shallow level. A layer's band edges are calculated apart, in the same functional on a k-mesh, and lined up by the potential at its inner atoms. They are the bulk material's, and lack a thin layer's confinement, though a monolayer's are those of the lone sheet. A crystal's have r²SCAN's shift from spin–orbit coupling, which nothing else has, and a glass's lie in the tails of its bands. No energy has vibrations or temperature.", "known_errors": "Against 10 measured activation energies of H₂'s reaction with dangling bonds and of the H's loss, with zero-point terms, HSE06 was 0.35 eV off on average (16% of their size). That missed our marks, but beat predicting no change between like cases. The others' mean misses were: HISS 0.36 eV (17%), r²SCAN 0.39 eV (18%). At the Si and Ge of a channel, its barriers counted from H₂ in the gas were on average 0.33 eV too low (21%), and its energies to free an H atom 0.48 eV too high (18%). Some of the measured barriers count from H₂ dissolved in the oxide, which could move that first error by 0.1 eV (6%) either way. Those are all in Si, SiGe, SiC or SiO₂, and no other material's, passivant's or step's energy was checked. r²SCAN's anharmonic X–H stretches were on average 2.6% from 12 measured ones, some of them on free surfaces. That failed our check, as it did no better between like cases than predicting no change. Against 10 measured levels of dangling bonds at Si and SiC under SiO₂, HSE06 was 0.58 eV off on average (28% of the gap). That failed our check, as it did no better between like cases than predicting no change. On Si its +1/0 levels were on average 0.31 eV too low (28%), and its 0/−1 levels 0.13 eV too high (12%). On SiC those of a C adatom over a second-layer C, which may not be the measured centre, were 2.01 eV too high (62%). Against 46 measured levels of main-group defects in bulk crystals, placed in the middle of such stacks' channels, HSE06 gave a value for 43, and was 0.13 eV off on average (7% of the gap). That missed our marks, but beat predicting no change between like cases. Against 24 measured levels of transition metals placed likewise, HSE06 was 0.18 eV off on average (13% of the gap). That passed our check. Against 9 measured levels in insulators, which are less surely assigned, HSE06 gave a value for 7, and was 0.54 eV off on average (8% of the insulator's calculated gap), mostly too low. That missed our marks, but beat predicting no change between like cases. Against 36 measured valence offsets at insulators, HSE06 was 0.73 eV off on average (36% of their size), mostly too low. That missed our marks, but beat predicting no change between like cases. HSE06's isotropic hyperfine couplings were a median of 22% from 9 measured ones. That missed our marks, but beat predicting no change between like cases. This stack's HSE06 barrier for holes from monoclinic HfO₂ into amorphous SiO₂, as a mean over its interfaces, is 0.44 eV (43%) under the median of 2 laboratories' measurements. A 4×4 k-mesh moved r²SCAN's formation energies of seven defects by up to 0.03 eV (about 1%) in a stack on Si that is 12 Å wide, and a Si vacancy's by 0.18 eV (about 5%) in one of 11 Å. The search for forms had one round unless the method says two, and it can miss a lower one, above all in a glass. After one round, a harder search put some charge over 0.1 eV lower in r²SCAN in 18 of 70 random defects, by 0.55 eV on average (19% of those formation energies) and up to 1.3. After two, a third round did so in 8 of 50 others, by 0.47 eV on average (23% of those formation energies) and up to 1.0. A state with fewer than two unpaired electrons had our DFT code's light search for lower electronic states, and its standard one lowered none of 180 such states. In 139 defects, VASP's r²SCAN levels on the same structures differed by 0.02 eV on average (0.8% of the first layer's HSE06 gap). In 73 cases drawn at random, a wider search from another seed found a passivated form over 0.1 eV lower in r²SCAN for 21, by up to 3.44 eV (74% of its binding energy). In 69 cases, VASP's r²SCAN binding energy on the same structures differed by 0.03 eV on average (0.5%).", "notes": ["The lone interstitial: In HSE06's charge −1 it brings the new bonds Hf23–F268, Hf33–F268 and Hf36–F268. Charge +2 and +1 is lower in part of the gap, with holes in a new bond between two of the stack's anions beside the F.", "With the passivant: In HSE06's charge 0 and −1 the defect's rebonding has left Si161 short of a bond, about 4 Å away and 1.7 Å into the amorphous SiO₂ from interface 1, monoclinic HfO₂(001) under amorphous SiO₂. In charge 0 an unpaired electron is centred there. A carrier on such an atom counts as staying at the defect, but the place given and the model of the images don't follow it there. "], "conventions": "Edges, levels and orbitals count from each functional's own valence edge of monoclinic HfO₂, where that layer comes nearest to the bare defect, though a lone interstitial inside that layer counts from the edge at its own place. A built-in field makes that edge vary with depth, which moves any energy that changes the charge. A binding energy is what it takes to remove the passivant, and a reaction energy is negative where passivation gives energy off. An energy at an edge or at mid-gap has the Fermi level there in monoclinic HfO₂, and each defect in its lowest held charge. Atoms keep their numbers in the clean stack, added ones follow those, and z runs across the layers. Each near atom is at its periodic image nearest the defect, so a bond may cross the cell's edge. An IAO charge is an atom's charge in our DFT code's intrinsic atomic orbitals.", "band_edges_eV": {"HSE06": {"monoclinic HfO₂": {"valence": 0.0, "conduction": 5.68}, "amorphous SiO₂": {"valence": -0.54, "conduction": 6.93}}, "HISS": {"monoclinic HfO₂": {"valence": 0.0, "conduction": 6.51}, "amorphous SiO₂": {"valence": -0.62, "conduction": 7.92}}, "TASK": {"monoclinic HfO₂": {"valence": 0.0, "conduction": 5.51}, "amorphous SiO₂": {"valence": -0.47, "conduction": 8.02}}, "r²SCAN": {"monoclinic HfO₂": {"valence": 0.0, "conduction": 4.58}, "amorphous SiO₂": {"valence": -0.45, "conduction": 5.91}}, "G₀W₀ from HSE06, in the bulk crystal, on HSE06's scale, with no like correction to the defect's levels": {"known_error": "G₀W₀'s edges aren't shown to be better than the hybrids'. It has no vertex terms or vibrations, its gap of Si is 1.41 eV, or 26% over the 1.12 measured at room temperature, and a start from r²SCAN made seven crystals' gaps 6 to 15% narrower.", "monoclinic HfO₂": {"valence": -0.84, "conduction": 5.76}}}, "binding_energy_eV": {"against a free F atom": {"with both in charge +1": {"HSE06": 6.77, "HISS": 6.98, "r²SCAN": 7.06}, "with both in charge 0": {"HSE06": 6.22, "HISS": 6.38, "r²SCAN": 6.72}, "at the valence edge": {"HSE06": 2.86, "HISS": 2.51, "r²SCAN": 3.92}, "at mid-gap": {"HSE06": 5.7, "HISS": 5.77, "r²SCAN": 6.22}, "at the conduction edge": {"HSE06": 7.34, "HISS": 7.5, "r²SCAN": 7.46}}, "against interstitial F, as found at one place 3.4 Å into the monoclinic HfO₂": {"at the valence edge, with that as the fluoride ion": {"HSE06": 3.52, "r²SCAN": 3.43}, "at mid-gap, with that as the fluoride ion": {"HSE06": 3.52, "r²SCAN": 3.43}, "at the conduction edge, with that as the fluoride ion": {"HSE06": 2.32, "r²SCAN": 2.37}, "at the valence edge, with that in its lowest charge, which in HSE06 is +2": {"HSE06": -2.14, "r²SCAN": 0.26}}}, "reaction_energy_at_mid-gap_eV": {"exchanging atoms with F₂ molecules": {"HSE06": -4.93, "HISS": -5.12, "r²SCAN": -5.36}, "from HF, giving off 1/2 H₂": {"HSE06": -2.02, "HISS": -2.08, "r²SCAN": -2.54}}, "effect on the gap of monoclinic HfO₂": {"bare, it has a deep level in the gap; with the passivant, it has a deep level in the gap": ["HSE06", "HISS", "TASK", "r²SCAN"]}, "lowest_held_charges_as_the_Fermi_level_rises_through_that_gap": {"bare": {"HSE06": ["+2", "+1", "0"], "HISS": ["+2", "+1", "0"], "TASK": ["+2", "+1", "0"], "r²SCAN": ["+2", "+1", "0"]}, "passivated": {"HSE06": ["+1", "−1"], "HISS": ["+1", "−1"], "TASK": ["+1", "−1"], "r²SCAN": ["+1", "−1"]}}, "charge_transition_levels_eV": {"bare": {"+2/+1": {"HSE06": 3.91, "HISS": 4.47, "TASK": 3.54, "r²SCAN": 3.13}, "+1/0": {"HSE06": 4.51, "HISS": 5.15, "TASK": 4.19, "r²SCAN": 3.8}}, "passivated": {"+1/0, which are never the lowest together in HSE06": {"HSE06": 5.07, "HISS": 5.74, "TASK": 4.56, "r²SCAN": 4.13}, "+1/−1": {"HSE06": 4.81, "HISS": 5.57, "TASK": 4.55, "r²SCAN": 3.99}, "0/−1, which are never the lowest together in HSE06": {"HSE06": 4.56, "HISS": 5.4, "TASK": 4.54, "r²SCAN": 3.85}}}, "agreement_of_the_functionals": {"spread_of_the_binding_energy_at_mid-gap": "0.52 eV, or 9% of HSE06's binding energy", "all_give_the_reaction_with_the_elements_one_sign": true}, "bare_at_mid-gap_in_HSE06": [{"charge": "+2", "net_spin_moment_mu_B": 0, "atoms": [{"atom": "Hf44", "bonds_angstrom": {"O121": 2.043, "O104": 2.046, "O97": 2.054, "O118": 2.08, "O135": 2.115, "O149": 2.172}, "iao_charge": 1.58, "iao_charge_in_the_clean_stack": 1.54}, {"atom": "Hf49", "bonds_angstrom": {"O124": 1.923, "O141": 2.015, "O114": 2.037, "O108": 2.096, "O244": 2.182}, "iao_charge": 1.6, "iao_charge_in_the_clean_stack": 1.58}], "distances_across_the_defect_angstrom": {"Hf44–Hf49": 4.09}, "largest_move_of_a_host_atom_angstrom": {"within 5 Å": 0.47, "beyond": 0.18}, "localised_orbitals": [{"eV": 4.91, "spin": "both", "filling": 0.0, "share_on_the_near_atoms": 0.74, "largest_shares": {"Hf49": 0.26, "Hf44": 0.17, "O244": 0.06, "O149": 0.05}}], "included_correction_for_periodic_images_eV": 0.22}], "passivated_in_HSE06": [{"charge": "+1", "net_spin_moment_mu_B": 0, "atoms": [{"atom": "F268", "bonds_angstrom": {"Hf49": 2.048, "Hf44": 2.054}, "bond_angles_degrees": [142.2], "iao_charge": -0.45}], "new_bonds_angstrom": {"Hf44–F268": 2.05, "Hf49–F268": 2.05}, "largest_move_of_a_host_atom_angstrom": {"within 5 Å": 0.16, "beyond": 0.08}, "included_correction_for_periodic_images_eV": 0.06, "near_atoms_angstrom": {"F268": [0.22, 0.02, 0.14], "Hf44": [-0.45, 1.76, -0.73], "Hf49": [1.08, -1.78, -0.31], "O149": [-1.92, 1.06, 0.9], "O97": [-0.03, 0.68, -2.46], "O124": [-0.7, -2.23, -1.03], "O146": [-1.19, -1.28, 2.05], "O244": [2.57, -0.59, 0.87], "O121": [1.57, 2.04, -1.09], "O114": [2.29, -0.89, -1.67], "O242": [1.08, -0.04, 2.87], "Si189": [2.34, 0.5, 2.06], "O118": [-2.28, 1.46, -1.65], "O248": [2.06, 2.04, 1.42], "O135": [-0.18, 3.34, 0.67], "O249": [-3.29, -1.27, 0.54], "Hf46": [-3.56, 0.42, -0.35]}}, {"charge": "0", "net_spin_moment_mu_B": 1, "atoms": [{"atom": "F268", "bonds_angstrom": {"Hf44": 1.999, "Hf49": 2.064}, "bond_angles_degrees": [154.7], "iao_charge": -0.43}, {"atom": "Si161", "bonds_angstrom": {"O267": 1.63, "O149": 1.651, "O211": 1.664}, "bond_angles_degrees": [101.8, 107.5, 116.8], "iao_charge": 1.35, "iao_charge_in_the_clean_stack": 1.78}, {"atom": "O146", "bonds_angstrom": {"Si184": 1.608, "Hf49": 2.093}, "bond_angles_degrees": [159.0], "iao_charge": -0.9, "iao_charge_in_the_clean_stack": -0.93}], "new_bonds_angstrom": {"Hf44–F268": 2.0, "Hf49–O146": 2.09, "Hf49–F268": 2.06, "O133–Si171": 1.9}, "broken_bonds_angstrom": {"O146–Si161": 4.12}, "largest_move_of_a_host_atom_angstrom": {"within 5 Å": 1.31, "beyond": 0.37}, "hirshfeld_spins": {"Si161": 0.68}, "hyperfine_couplings_MHz": [{"atom": "Si161", "isotope": "Si-29", "isotropic": -1244.8, "principal_values": [-1361.3, -1187.1, -1186.2]}, {"atom": "O267", "isotope": "O-17", "isotropic": -94.0, "principal_values": [-110.5, -86.4, -85.2]}, {"atom": "O211", "isotope": "O-17", "isotropic": -75.5, "principal_values": [-91.7, -67.6, -67.1]}, {"atom": "O149", "isotope": "O-17", "isotropic": -63.7, "principal_values": [-88.3, -51.8, -51.0]}], "localised_orbitals": [{"eV": 2.37, "spin": "up", "filling": 1.0, "share_on_the_near_atoms": 0.89, "largest_shares": {"Si161": 0.62, "O149": 0.1}}, {"eV": 5.69, "spin": "down", "filling": 0.0, "share_on_the_near_atoms": 0.8, "largest_shares": {"Si161": 0.52}}], "included_correction_for_periodic_images_eV": 0.0}, {"charge": "−1", "net_spin_moment_mu_B": 0, "atoms": [{"atom": "F268", "bonds_angstrom": {"Hf44": 2.03, "Hf49": 2.048}, "bond_angles_degrees": [153.6], "iao_charge": -0.43}, {"atom": "O146", "bonds_angstrom": {"Si184": 1.642, "Si157": 1.946, "Hf49": 2.192}, "bond_angles_degrees": [89.3, 93.7, 160.2], "iao_charge": -0.9, "iao_charge_in_the_clean_stack": -0.93}, {"atom": "Si161", "bonds_angstrom": {"O267": 1.706, "O211": 1.83, "O149": 1.838}, "bond_angles_degrees": [90.7, 92.0, 104.5], "iao_charge": 0.81, "iao_charge_in_the_clean_stack": 1.78}], "new_bonds_angstrom": {"Hf44–F268": 2.03, "Hf46–O211": 2.61, "Hf49–O146": 2.19, "Hf49–F268": 2.05, "O133–Si171": 1.91, "O146–Si157": 1.95}, "broken_bonds_angstrom": {"O146–Si161": 4.63}, "largest_move_of_a_host_atom_angstrom": {"within 5 Å": 1.6, "beyond": 0.47}, "included_correction_for_periodic_images_eV": 0.07}], "higher_forms_with_the_passivant": {"charge +1": {"r²SCAN": [{"eV_higher": 1.42, "net_spin_moment_mu_B": 0, "new_bonds_angstrom": {"Hf44–F268": 2.0, "Hf49–O146": 2.12, "Hf49–F268": 2.09, "O133–Si171": 1.9}, "broken_bonds_angstrom": {"O146–Si161": 3.34}}]}, "charge 0": {"r²SCAN": [{"eV_higher": 0.41, "net_spin_moment_mu_B": 1, "new_bonds_angstrom": {"Hf44–F268": 2.09, "Hf49–F268": 2.04}, "broken_bonds_angstrom": {"Hf50–O255": 2.98}}]}}, "run_times": ["r²SCAN relaxation in our DFT code, 42 runs (266 to 268 atoms): 122 to 2,540 s each on 16 vCPUs (AMD EPYC, AMD EPYC 9755, AMD EPYC 9R45, Intel Xeon, Intel Xeon 6975P-C, Intel Xeon Platinum 8488C).", "search of the defect's forms with the learned potential PET-MAD, 6 runs (266 to 268 atoms): 150 to 326 s each on 16 vCPUs (AMD EPYC, Intel Xeon).", "r²SCAN single point with a search for lower states in our DFT code, 10 runs (266 to 268 atoms): 174 to 904 s each on 32 vCPUs (AMD EPYC, AMD EPYC 9755, Intel Xeon).", "r²SCAN rough single points on the proposed forms in our DFT code, 11 runs (266 to 268 atoms): 48 to 380 s each on 16 vCPUs (AMD EPYC, AMD EPYC 9R45, Intel Xeon, Intel Xeon 6975P-C).", "relaxations with a learned potential, and not DFT, 18 runs (266 to 268 atoms): 5 to 20 s each on one shared H100.", "HSE06 relaxation in our DFT code, 11 runs (266 to 268 atoms): 339 to 1,674 s each on 32 vCPUs (AMD EPYC, AMD EPYC 9755, Intel Xeon).", "HSE06 single point with a search for lower states in our DFT code, 3 runs (266 to 267 atoms): 61 to 67 s each on one H200.", "HSE06 single point with a search for lower states in our DFT code, 8 runs (266 to 268 atoms): 58 to 68 s each on one H100.", "HISS single point with a search for lower states in our DFT code, 3 runs (266 to 267 atoms): 87 to 106 s each on one H200.", "HISS single point with a search for lower states in our DFT code, 4 runs (266 to 267 atoms): 70 to 91 s each on one H100.", "TASK single point with a search for lower states in our DFT code, 4 runs (266 to 267 atoms): 181 to 414 s each on 32 vCPUs (AMD EPYC, Intel Xeon).", "TASK single point with a search for lower states in our DFT code (267 atoms): 20 s on one H200.", "r²SCAN single point with a search for lower states in our DFT code, 2 runs (267 atoms): 19 to 30 s each on one H100.", "HSE06 relaxation in our DFT code, 3 runs (267 to 268 atoms): 23 to 64 s each on one H100.", "TASK single point with a search for lower states in our DFT code, 2 runs (267 atoms): 19 to 31 s each on one H100.", "r²SCAN relaxation in our DFT code, 2 runs (267 atoms): 19 to 22 s each on one H100."]}